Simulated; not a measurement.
{"formula": "BaMg2Ag2Sn2", "space_group": "R-3m", "property": "plasma frequency and Fermi velocity", "method": {"name": "r²SCAN", "program": "The DFT code and BoltzTraP2 26.3.1", "known_error": "In our tests on 28 metals, its plasma frequencies missed the measured ones by 13% in the median and were mostly too high, most of all in the magnets Fe and FeSn, at 1.7 and 2.6 times the measured."}, "notes": ["BoltzTraP2 interpolated the bands from 1008 irreducible k-points. The sums over the Fermi surface are at 300 K, without spin–orbit coupling. The plasma frequency is Drude's, unscreened. All electrons are taken to have one mean free path λ, which isn't calculated. Correlations that make electrons heavier are left out."], "values": {"plasma_frequency_eV": 3.54, "rms_fermi_velocity_1e5_m_per_s": 6.62, "resistivity_times_mean_free_path_1e-16_ohm_m2": 27.5, "lowest_plasma_frequency_eV": 2.71, "highest_plasma_frequency_eV": 3.88, "resistivity_times_mean_free_path_along_best_axis_1e-16_ohm_m2": 23.3, "resistivity_times_mean_free_path_along_worst_axis_1e-16_ohm_m2": 43.3}, "structure": {"cell": {"a": 4.763, "c": 27.436}, "sites": [["Ba", "3a", 0, 0, 0], ["Mg", "6c", 0, 0, 0.1383], ["Ag", "6c", 0, 0, 0.4419], ["Sn", "6c", 0, 0, 0.2484]], "relaxed_in": "r²SCAN", "starting_structure": "a calculated one from the Alexandria database"}, "ground_state": {"method": "r²SCAN", "program": "dft", "energy_above_hull_meV_per_atom": 11, "magnetic_order": "none"}, "notes_on_the_results": {"notes": ["The plasma frequency is 3.88 eV in the ab plane and 2.71 along c, with a root mean square of 3.54. On their own k-mesh, these sums have 0.28 states per eV and atom at the Fermi level.", "The resistivity times λ is 23.3 × 10⁻¹⁶ Ω m² in the ab plane and 43.3 along c, with a harmonic mean of 27.5."]}, "run_times": {"this_property": ["r²SCAN single point with band energies, 2 runs (7 atoms, 256 k-points): 14 s (bands at 50 k-points) and 18 s (bands at 144 k-points) on 4 vCPUs (AMD EPYC).", "r²SCAN single point with band energies, 5 runs (7 atoms, 256 k-points): from 9 s (bands at 320 k-points) to 15 s (bands at 1,008 k-points) on 16 vCPUs (AMD EPYC), summing to 57 s.", "BoltzTraP2, band interpolation and Boltzmann transport, 4 runs (7 atoms, 6 bands): from 8 s (50 irreducible k-points) to 12 s (1,008 irreducible k-points) on 4 vCPUs (AMD EPYC), summing to 39 s.", "Together these used 20 vCPU-minutes."]}}